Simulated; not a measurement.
{"formula": "HfTiMn2", "space_group": "P4/mmm", "property": "electric field gradients and quadrupole couplings", "method": {"name": "r²SCAN", "program": "dft", "known_error": "In our tests on 74 crystals, none a known magnet or with a U, 83 quadrupole couplings lay typically 10% from the measured ones, but small ones can be far off, and in four salts with nearly degenerate d orbitals Fe's Mössbauer splittings were mostly 1.6 to 3 times too large."}, "notes": ["The gradients are for atoms at rest. Vzz is the tensor's principal value of largest size. A coupling is the size of eQVzz/h, for the isotope's tabulated quadrupole moment Q (Stone, IAEA, INDC(NDS)-0833, 2021).", "Spin–orbit coupling is left out, which can move the gradients at and beside Hf. In our tests it moved some heavy elements' by next to nothing, and Bi's in Bi₂Se₃ by over half.", "The gradients are those of the magnetic state, whose order, uneven filling of the orbitals or slight distortion can give a site a gradient or an asymmetry that the structure's symmetry forbids. Where it makes a site's atoms differ, the largest is given. An NQR line leaves out the hyperfine field of that order, which would split it.", "The remaining notes are on the crystal's structure and ground state.", "r²SCAN can give a metal moments that are too large, or that the real one lacks, and can choose the wrong order.", "r²SCAN's large moments on Mn made several metals' volumes over 5% too large in our tests."], "caution": "Some of these results are doubtful; see the notes after them.", "structure": {"cell": {"a": 4.493, "c": 3.229}, "sites": [["Hf", "1a", 0, 0, 0], ["Ti", "1c", 0.5, 0.5, 0], ["Mn", "2e", 0, 0.5, 0.5]], "relaxed_in": "r²SCAN", "starting_structure": "a calculated one from the Alexandria database"}, "values": {"sites": {"Hf": {"Vzz_1e21_V_per_m2": -1.05, "asymmetry": 0.0, "isotope": "177Hf", "quadrupole_coupling_size_MHz": 85.7, "highest_NQR_line_MHz": 18.4}, "Ti": {"Vzz_1e21_V_per_m2": 0.55, "asymmetry": 0.0, "isotope": "49Ti", "quadrupole_coupling_size_MHz": 3.3, "highest_NQR_line_MHz": 0.706}, "Mn": {"Vzz_1e21_V_per_m2": -1.46, "asymmetry": 0.66, "Vzz_axis": "at right angles to c", "isotope": "55Mn", "quadrupole_coupling_size_MHz": 11.6, "highest_NQR_line_MHz": 3.26}}}, "ground_state": {"method": "r²SCAN", "program": "dft", "energy_above_hull_meV_per_atom": 111, "magnetic_order": "ferrimagnetic"}, "notes_on_the_results": {"notes": ["By Löwdin's projections, Mn's d orbitals hold 5.77 electrons, and dxy + dx²−y² − (dxz + dyz)/2 − dz² is −0.05, with z along the axis of Vzz. These counts move charge from anions to cations, so they compare only between sites with like neighbours, and to about 0.03 electron. A positive imbalance makes Vzz more positive, but uneven p orbitals, which aren't counted, often outweigh it.", "At Hf and Ti, a coarser mesh of k-points may change the gradient by up to a quarter, or by 0.04 × 10²¹ V/m² where it is small."]}, "run_times": {"this_property": ["r²SCAN single point with electric field gradients, 2 runs (4 atoms, spin-polarised): 47 s (5,746 k-points) and 1.9 min (15,876 k-points) on 16 vCPUs (Intel Xeon).", "r²SCAN single point (4 atoms, 3,328 k-points, spin-polarised): 1.9 min on 4 vCPUs (Intel Xeon).", "Together these used 50 vCPU-minutes."]}}